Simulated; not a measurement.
{"formula": "Cs3Sn2I9", "space_group": "P-3m1", "property": "Mössbauer parameters", "of": {"nucleus": "119Sn"}, "method": {"name": "r²SCAN+rVV10", "program": "dft", "known_error": "These runs use's own PAW data, which differ from the ground state's."}, "notes": ["The parameters are for atoms at rest. Velocities are for the γ ray of 23.87 keV. The splitting has the sign of eQVzz, for the excited level's tabulated quadrupole moment Q of −132 mb (Stone, IAEA, INDC(NDS)-0833, 2021).", "The isomer shift is against CaSnO₃ or SnO₂, from the density at the nucleus by a straight line that is fitted to the measured shifts of 27 sites. How well it ranks similar crystals hasn't been tested.", "Spin–orbit coupling is left out, which can move the gradients at and beside Sn and I. In our tests it moved some heavy elements' by next to nothing, and Bi's in Bi₂Se₃ by over half."], "caution": "The crystal's structure or ground state is in some doubt; see the notes after the results.", "structure": {"cell": {"a": 8.328, "c": 10.232}, "sites": [["Cs", "1a", 0, 0, 0], ["Cs", "2d", "1/3", "2/3", 0.3377], ["Sn", "2d", "1/3", "2/3", 0.8151], ["I", "3e", 0.5, 0, 0], ["I", "6i", 0.1657, 0.8343, 0.6641]], "relaxed_in": "r²SCAN+rVV10", "starting_structure": "a calculated one from the Alexandria database"}, "values": {"sites": {"Sn": {"isomer_shift_mm_per_s": 2.54, "quadrupole_splitting_mm_per_s": 0.17, "Vzz_1e21_V_per_m2": -1.99, "asymmetry": 0, "Vzz_axis": "along c"}}}, "ground_state": {"method": "r²SCAN+rVV10", "program": "dft", "energy_above_hull_meV_per_atom": 4, "magnetic_order": "none"}, "notes_on_the_results": {"notes": ["By Löwdin's projections in the DFT code, Sn's valence shell holds 1.59 s and 2.01 p electrons, of which the p orbital along the axis of Vzz holds 0.69 electrons, and the two across it 0.66 each on average. These counts move charge from anions to cations, so they compare only between sites with like neighbours, and to about 0.03 electron. In our tests an imbalance of under 0.2 electron followed the gradient poorly. In a few test crystals an s electron was worth about +3.6 mm/s of shift, and a p electron −0.4.", "The remaining notes are on the crystal's structure and ground state.", "The ground state's bands, in r²SCAN+rVV10, touch or overlap only slightly, and that functional can close a real gap."]}, "run_times": {"this_property": ["r²SCAN+rVV10 single point with electric field gradients (14 atoms, 448 k-points): 3.2 min on 4 vCPUs (Intel Xeon).", "r²SCAN+rVV10 single point with electric field gradients on a coarser k-mesh as a check (14 atoms, 144 k-points): 34 s on 4 vCPUs (Intel Xeon).", "r²SCAN+rVV10 single point (14 atoms, 100 k-points): 29 s on 16 vCPUs (Intel Xeon).", "Together these used 23 vCPU-minutes."]}}